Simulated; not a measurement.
{"formula": "RbLi2PuCl6", "space_group": "R-3", "property": "effective masses", "method": {"name": "r²SCAN+rVV10 without spin–orbit coupling or phonons, as the bare bands' conductivity masses, averaged over each edge's carriers at 300 K", "program": "The DFT code and BoltzTraP2 26.3.1"}, "notes": ["A carrier's mass is the harmonic mean over directions.", "The distance to the next band is the least at one k-point, among the states within 0.1 eV of the edge.", "The masses are averaged over magnetic domains.", "A density-of-states mass is that of one band with both spins which would hold as many carriers.", "The moments are held in their order, which a real crystal may have lost at 300 K. Another order, even of nearly the same energy, can halve or double a heavy mass.", "Values are capped at 50 mₑ. A heavier mass is only rough, and the interpolation's noise can make it far too light.", "In reality an actinide's 5f bands are much changed by spin–orbit coupling and by correlation, which are left out, so the figures for any edge that is made of them are only a rough guide.", "Coordinates of k are in the reciprocal axes of the conventional cell.", "The remaining notes are on the crystal's structure and ground state.", "A partly filled 5f shell has several states in r²SCAN, and a calculation can end in one that is up to 0.1 eV per atom above the lowest, with another gap and another ranking of the magnetic orders.", "r²SCAN puts the filled 5f levels of plutonium too high and the empty ones too low, so the real gap may be much wider than r²SCAN's, as it was by 1.5 to 2 eV in our tests of three dioxides.", "With spin–orbit coupling a gap in r²SCAN+rVV10 is usually too narrow, so it needn't be nearer the real one than the gap without.", "r²SCAN+rVV10 can choose the wrong magnetic order, or give one to a crystal that really has none."], "caution": "Some of these results are doubtful; see the notes after them.", "structure": {"cell": {"a": 6.62, "c": 23.275}, "sites": [["Rb", "3a", 0, 0, 0], ["Li", "6c", 0, 0, 0.1714], ["Pu", "3b", 0, 0, 0.5], ["Cl", "18f", -0.0009, 0.348, 0.5618]], "relaxed_in": "r²SCAN+rVV10", "starting_structure": "a calculated one from the Alexandria database"}, "values": {"electron_mass_mₑ": "over 50", "electron_masses_by_direction_mₑ": {"in the ab plane": "over 50", "along c": "over 50"}, "electron_density_of_states_mass_mₑ": 17, "effective_density_of_conduction_states_at_300_K_per_cm3": 1.8e+21, "conduction_bottom_at": "zone-boundary point k = (0.5, 0, 0.5)", "distance_to_the_next_conduction_band_of_its_spin_eV": 0.03, "distance_to_the_conduction_bottom_of_the_other_spin_eV": 1.63, "hole_mass_mₑ": "over 50", "hole_masses_by_direction_mₑ": {"in the ab plane": "over 50", "along c": "over 50"}, "hole_density_of_states_mass_mₑ": 23, "effective_density_of_valence_states_at_300_K_per_cm3": 2.7e+21, "valence_top_at": "zone-boundary point k = (0, 0.5, 1)", "distance_to_the_next_valence_band_of_its_spin_eV": 0.18, "distance_to_the_valence_top_of_the_other_spin_eV": 2.65}, "ground_state": {"method": "r²SCAN+rVV10", "program": "dft", "energy_above_hull_meV_per_atom": 60, "magnetic_order": "ferromagnetic", "kind_of_order_is_decided_in_this_method": false}, "notes_on_the_results": {"notes": ["Electrons, whose edge lies at the zone-boundary point k = (0.5, 0, 0.5): 110 mₑ in the ab plane and 510 along c, with a harmonic mean of 140. Their density-of-states mass, that of one band with both spins which would hold as many carriers as all their valleys do, is 17.0 mₑ. At the edge's own wavevector, the next band of its spin lies 0.08 eV higher. Among the states within 0.1 eV of the edge, that vertical distance falls to about 0.03 eV. The other spin's edge lies about 1.63 eV higher.", "The valence band comes within 0.02 eV of its top at the zone-boundary point k = (0.5, 0, 0.5) too.", "Holes, whose edge lies at the zone-boundary point k = (0, 0.5, 1): 730 mₑ in the ab plane and 20000 along c, with a harmonic mean of 1100. Their band comes within 0.02 eV of that edge at the zone-boundary point k = (0.5, 0, 0.5), where the gap counts as direct. Their density-of-states mass, that of one band with both spins which would hold as many carriers as all their valleys do, is 22.9 mₑ. At the edge's own wavevector, the next band of its spin lies 0.22 eV lower. Among the states within 0.1 eV of the edge, that vertical distance falls to about 0.18 eV. The other spin's edge lies about 2.65 eV lower.", "HSE06 puts the valence top at Γ, so the holes' masses may differ from these.", "The gap of these bands, 1.13 eV, is well under HSE06's, 3.64, so their edges may be other states than the real ones, or have other shapes.", "The remaining notes are on the crystal's structure and ground state.", "The ground state's moments on plutonium are the spins alone, without the orbital moments that spin–orbit coupling brings. The real moments on plutonium, and their order, may be quite different, or they may vanish.", "The magnetic order is undecided, since the lowest states are too close to rank with confidence.", "A distortion to a lower symmetry strains the crystal by up to 0.5% and shifts atoms by up to 0.01 Å, which is averaged out in the structure that is given."], "on_the_method": {"known_error": "We have no test on magnets or on bands as narrow as its electrons' and holes', whose masses depend strongly on the functional, and whose real carriers often hop as small polarons."}}, "run_times": {"this_property": ["r²SCAN+rVV10 single point with band energies, 4 runs (10 atoms, 144 k-points, spin-polarised): from 97 s (bands at 114 k-points) to 2.9 min (bands at 320 k-points) on 16 vCPUs (Intel Xeon), summing to 8.2 min.", "BoltzTraP2, band interpolation and Boltzmann transport (10 atoms, 5 bands, 114 irreducible k-points): 3 s on 4 vCPUs (AMD EPYC).", "Together these used 2.2 vCPU-hours."]}}